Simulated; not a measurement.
{"formula": "AsTe", "space_group": "C2", "property": "spin–orbit splittings at the band edges", "method": {"name": "r²SCAN with spin–orbit coupling", "program": "dft", "known_error": "In our tests on 11 semiconductors with no atom heavier than tellurium, r²SCAN's split-off energies were typically 5% under the measured ones (in Carrier and Wei, arXiv:cond-mat/0403409), while its gaps are usually too narrow, and its spin splittings have had only one test against measurement (Sakano et al., arXiv:1205.3005)."}, "notes": ["The bands, and so the gap, were made self-consistent with spin–orbit coupling, with no atom moved.", "Coordinates of k are in the reciprocal axes of the conventional cell.", "The remaining notes are on the crystal's structure and ground state.", "Without spin–orbit coupling, a narrow gap in r²SCAN+rVV10 of a compound of Sb, Te, Hg or Tl can be too wide as well as too narrow."], "caution": "The crystal's structure or ground state is in some doubt; see the notes after the results.", "values": {"r²SCAN_gap_without_the_coupling_eV": 0.72, "r²SCAN_gap_with_the_coupling_eV": 0.67, "valence_top_at": "near k = (0.91, 0, 0.48)", "conduction_bottom_at": "near k = (0.26, 0, 0.33)", "valence_spin_splitting_meV": 33, "valence_spin_splitting_coefficient_α_eV_Å": 0.28, "conduction_spin_splitting_meV": 130}, "structure": {"cell": {"a": 7.685, "b": 5.753, "c": 5.791, "beta": 90.57}, "sites": [["As", "4c", 0.1308, 0, 0.3764], ["Te", "4c", 0.1741, 0.4404, 0.2533]], "relaxed_in": "r²SCAN+rVV10", "starting_structure": "a calculated one from the Alexandria database"}, "ground_state": {"method": "r²SCAN+rVV10", "program": "dft", "energy_above_hull_meV_per_atom": 98, "magnetic_order": "none"}, "notes_on_the_results": {"notes": ["Without the coupling, neither edge is a threefold level that lies clear of the other bands, so no split-off energy is given.", "Spins at the valence edge: the band's two branches lie 33 meV apart. The edge lies 0.079 Å⁻¹ from the zone-boundary point k = (1, 0, −0.5), where time reversal makes them meet, and 24 meV higher than the band there. Near that point they part by 2αk, with a linear coefficient α of 0.28 eV Å roughly along [3 0 2], 0.12 along [0 1 0], and 0.06 at right angles to both. The spins mix Rashba's pattern with a radial one. Their component along any one axis makes up at most 81% of their squared length, with each direction of k weighted by its splitting squared. Rashba's pattern makes up 22% of the spins' squared length, with the same weights.", "Spins at the conduction edge: the band's two branches lie 131 meV apart, with their spins roughly along [1 0 −2]. The edge is a valley away from the k-points at which time reversal makes them meet, so it has no linear coefficient. Of such points the band comes nearest to the edge at the zone-boundary point k = (0.5, 0.5, −0.5), 268 meV higher, near which its branches part by 2αk, with α of 0.47 eV Å along [2 −1 −3], 0.16 along [2 −2 3], and 0.10 at right angles to both.", "The remaining notes are on the crystal's structure and ground state.", "The crystal's relaxation began in space group P1 with 4 atoms in the primitive cell, and ended within 0.03 Å of the higher symmetry of space group C2.", "Another structure of this formula, one built by analogy with a form of SbTe, in space group P-3m1, lies 61 meV per atom below the crystal."]}, "run_times": {"this_property": ["r²SCAN single point, 2 runs (4 atoms): 10 s (64 k-points) and 20 s (320 k-points) on 4 vCPUs (AMD EPYC).", "r²SCAN single point with band energies (4 atoms, 210 k-points, bands at 491 k-points): 12 s on 16 vCPUs (AMD EPYC).", "r²SCAN single point with band energies, 2 runs (4 atoms, 210 k-points): 21 s (bands at 60 k-points) and 25 s (bands at 142 k-points) on 4 vCPUs (AMD EPYC).", "r²SCAN+SOC single point with band energies (4 atoms, 144 k-points, with a search for the band edges over many further k-points): 23 s on 16 vCPUs (AMD EPYC).", "Together these used 14 vCPU-minutes."]}}